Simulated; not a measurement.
{"formula": "RbH2PO4", "space_group": "I-42d", "property": "the elastic constants, and the bulk, shear and Young's moduli, in a hybrid", "method": {"name": "small strains in a hybrid, starting from the crystal as relaxed in r²SCAN0", "program": "dft", "run_in": "r²SCAN0", "in_general": "The crystal is strained slightly along each independent direction, in the hybrid that relaxed it and its own magnetic order. Each cell's atoms are relaxed on a coarse k-mesh, and r²SCAN's change of stress on a fine one corrects for that, except in a magnetic or correlated insulator, or where a strain nearly closes r²SCAN's gap. The moduli are Hill's means at 0 K. The DFT code relaxes the crystal and each strained cell's atoms, and gives the stresses. Our own scripts combine them and fit the constants.", "caveats": ["In the real crystal, the H of each of the shortest hydrogen bonds lies in one of two places at random. Here it lies midway between them."]}, "values": {"bulk_modulus_in_GPa": null, "shear_modulus_in_GPa": null, "Young's_modulus_in_GPa": null}, "structure": {"cell": {"a": 7.532, "c": 7.243}, "sites": [["Rb", "4a", 0, 0, 0], ["H", "8d", 0.3643, 0.25, 0.125], ["P", "4b", 0, 0, 0.5], ["O", "16e", 0.0921, 0.6395, 0.8706]], "relaxed_in": "r²SCAN0", "starting_structure": "a calculated one from the Materials Project"}, "notes_on_the_results": {"notes": ["There are no elastic constants in r²SCAN0. The strained cells are first relaxed in r²SCAN, from the hybrid's structure. There a strain of about 1% moves atoms by up to 0.24 Å, too far for the stresses to be taken as linear in it, and one cell gains 9 meV per atom by that. So in that functional, and at that lattice, the crystal is very soft along that motion, or unstable."]}, "run_times": {"this_calculation": ["r²SCAN relaxation in a fixed cell for the elastic constants, 5 runs (16 atoms, 5×5×5 k-mesh): from 21 s (6 steps) to 3.5 min (19 steps) on 16 vCPUs, summing to 8.1 min."]}}